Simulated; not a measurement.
{"formula": "La3AuZn2", "space_group": "P4/mmm", "property": "optical response and colour of a metal", "method": {"name": "r²SCAN", "program": "dft", "known_error": "In our tests on 21 metals, its reflectance near 633 nm missed the measured one by 4 percentage points in the median, but by 19 to 28 in copper, TiN and AuAl₂, and in an earlier test by 38 in VN."}, "notes": ["The spectrum is that of independent particles, without local fields or spin–orbit coupling. The free electrons' damping isn't calculated, but taken as 0.1 eV. The transitions between bands are smeared by 0.1 eV, and their lifetimes, which would smooth peaks and dips, are left out.", "A reflectance is a flat surface's at normal incidence, and the colour is that of its mirror reflection in daylight. They and ε are means over polarisations. The film is free-standing and has that mean ε, and the sunlight is AM1.5G. The sphere is far smaller than the wavelength, and a value for a range is a mean over photon energy. The dip is the lowest clear local minimum from 390 to 750 nm, and its place is only rough.", "r²SCAN misplaces the f levels of La, so the transitions from or to them are unreliable.", "The lowest plasmon is taken as the first energy at which ε₁ rises through zero with an ε₂ under 2, or under 5 if that zero is sharp. The strongest peak of energy loss can lie far higher. Over 8 eV ε₁ often grazes zero, so the plasmon can be many eV wide, and another zero could have counted. Its energy hasn't been tested against measurement."], "structure": {"cell": {"a": 3.78, "c": 11.157}, "sites": [["La", "1a", 0, 0, 0], ["La", "2g", 0, 0, 0.3324], ["Au", "1d", 0.5, 0.5, 0.5], ["Zn", "2h", 0.5, 0.5, 0.1605]], "relaxed_in": "r²SCAN", "starting_structure": "a calculated one from the Alexandria database"}, "values": {"unscreened_plasma_energy_of_free_electrons_eV": 4.11, "least_unscreened_plasma_energy_over_polarisations_eV": 3.53, "polarisation_of_plasmon_and_onset": "across c", "lowest_plasmon_eV": 11.73, "interband_onset_eV": null, "reflectance_percent": {"450 nm": 59, "550 nm": 63, "633 nm": 61, "650 nm": 61}, "permittivity_at_633_nm": {"ε1": -6.4, "ε2": 20}, "dip_in_reflectance": {"wavelength_nm": 610, "reflectance_percent": 60}, "interband_ε2": {"0.5 eV": 57, "0.75 eV": 45, "1 eV": 32, "1.25 eV": 31, "1.5 eV": 25, "2 eV": 19, "3 eV": 7.2, "5 eV": 7.9}, "plasmonic_quality_−ε1/ε2_at_633_nm": 0.32, "colour_CIELAB": {"L*": 83, "a*": -4, "b*": 2, "C*": 5}, "sunlight_absorbed_by_an_opaque_piece_percent": 37, "daylight_through_a_10_nm_film_percent": 24, "width_of_hyperbolic_range_eV": 0.0, "absorption_of_a_small_sphere_in_water_um2_per_um3": {"400 to 700 nm": 23, "700 to 1350 nm": 5.2}, "mean_interband_ε2_from_800_to_2500_nm": 37}, "ground_state": {"method": "r²SCAN", "program": "dft", "energy_above_hull_meV_per_atom": 14, "magnetic_order": "none"}, "notes_on_the_results": {"notes": ["The free electrons' plasma energy is 4.11 eV (4.4 across c and 3.5 along c). The plasmon is given for light polarised across c, where the crystal conducts best. That polarisation's ε₁ first rises through zero at 3.95 eV, but with an ε₂ of 5.6 that is too damped to count as a plasmon. The lowest zero that is sharp, or has little loss, is the plasmon at 11.73 eV.", "Up to 8 eV, the mean ε₂ of the transitions between bands has a local peak of 8.4 at 4.9 eV. For light polarised across c, the ε₂ of the transitions between bands is already over 1 at 0.3 eV, the lowest energy that is looked at, so no onset is given. A clear window, in which it stays under 1 just above the plasmon, is looked for only where the plasmon lies under 5 eV.", "At 633 nm, depending on the polarisation, it reflects 60% across c and 62% along c, a contrast of 2 points.", "Between 0.5 and 5 eV, a small sphere of it in water absorbs with its most prominent peak at 3.36 eV, where its cross-section for each volume is 58 μm² per μm³ and ε is −2.0 + 5.8i for the polarisation that absorbs most. The sphere's plasmon needs ε₁ near −3.5 and a small ε₂.", "From 3.87 eV to 3.95 eV, ε₁ is negative for one polarisation and positive for another, and that is the widest of several such stretches. But to count as hyperbolic it has to be larger in size than ε₂ in both, and no such range is 0.05 eV wide. Within that stretch it comes nearest at 3.91 eV, where ε is −0.23 + 5.6i across c and 0.24 + 5.5i along c."]}, "run_times": {"this_property": ["r²SCAN single point with independent-particle optics (6 atoms, 384 k-points, 192-point k-mesh for the optics, 122 bands, k·p interpolation between the k-points): 67 s on 4 vCPUs (AMD EPYC)."]}}